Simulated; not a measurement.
{"formula": "Ti2ZnC", "space_group": "P6_3/mmc", "property": "electric field gradients and quadrupole couplings", "method": {"name": "r²SCAN", "program": "dft", "known_error": "In our tests on 74 crystals, 83 quadrupole couplings of various elements lay typically 10% from the measured ones, and within 25% four times in five, though small ones can be far off."}, "notes": ["The gradients are for atoms at rest. Vzz is the tensor's principal value of largest size. A coupling is the size of eQVzz/h, for the isotope's tabulated quadrupole moment Q (Stone, IAEA, INDC(NDS)-0833, 2021)."], "caution": "Some of these results are doubtful; see the notes after them.", "values": {"sites": {"Ti": {"Vzz_1e21_V_per_m2": 2.65, "asymmetry": 0.0, "isotope": "49Ti", "quadrupole_coupling_size_MHz": 15.8, "highest_NQR_line_MHz": 3.4}, "Zn": {"Vzz_1e21_V_per_m2": -10.8, "asymmetry": 0.0, "Vzz_axis": "along c", "isotope": "67Zn", "quadrupole_coupling_size_MHz": 31.9, "highest_NQR_line_MHz": 9.58}, "C": {"Vzz_1e21_V_per_m2": 0.19, "asymmetry": 0.0}}}, "structure": {"cell": {"a": 3.042, "c": 13.662}, "sites": [["Ti", "4f", "1/3", "2/3", 0.5846], ["Zn", "2c", "1/3", "2/3", 0.25], ["C", "2a", 0, 0, 0]], "relaxed_in": "r²SCAN", "starting_structure": "a calculated one from the Open Quantum Materials Database"}, "ground_state": {"method": "r²SCAN", "program": "dft", "energy_above_hull_meV_per_atom": 62, "magnetic_order": "none"}, "notes_on_the_results": {"notes": ["At Ti and C, a coarser mesh of k-points may change the gradient by up to a quarter, or by 0.04 × 10²¹ V/m² where it is small.", "The remaining notes are on the crystal's structure and ground state.", "Another structure of this formula, one from Alexandria in space group R-3m, lies 28 meV per atom below the crystal."]}, "run_times": {"this_property": ["r²SCAN single point with electric field gradients (8 atoms, 4,374 k-points): 6 s on 16 vCPUs (AMD EPYC).", "r²SCAN single point with electric field gradients (8 atoms, 2,205 k-points): 9 s on 4 vCPUs (AMD EPYC).", "Together these used 2.2 vCPU-minutes."]}}